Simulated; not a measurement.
{"material": "amorphous Ti₆₆Hf₁₉Y₁₅ oxide", "family": "amorphous high-κ oxides", "design": {"base": "Ti", "second": "Hf", "second_percent": 19, "third": "Y", "third_percent": 15, "fourth": null, "fourth_percent": 0, "nitrogen": 0}, "nominal_atomic_percent": {"Hf": 6.5, "O": 65.81, "Ti": 22.56, "Y": 5.13}, "method": "One cell of this glass, which learned potentials quenched from the melt and DFT then relaxed. One cell's values scatter about the glass's. Springs kept the hot anions from pairing. So fast a quench leaves more disorder than a real glass has, and the composition may really crystallise or unmix. VASP then calculated the cells in r²SCAN+rVV10 at one k-point, without spin. A cell counts as relaxed if no force is over 0.15 eV/Å. A learned potential proposes how the ions follow a strain or a field, and directions in which it slides are pinned. That can leave one cell's modulus a fifth too high. The moduli are Voigt's averages, an upper bound. Neighbours are counted within 1.32 times the cation's usual distance to its three nearest anions, and their means are over the cations. The mean bond length averages each kind of bond's median. The formation energy is from the elements' crystals and molecules, whose runs had their own cutoff and k-meshes, with no correction. The electrons' responses are plain r²SCAN's. The spectrum is of independent electrons on a finer mesh, with the empty bands raised by HSE06's shift. Tauc's line is fitted where α is 30,000 to 200,000 per cm, and no gap is given where it ends well below the cells' lowest transitions. The index is at 633 nm, from ε∞ in a finite field, with that spectrum's dispersion.", "check_against_measurements": {"summary": "Against measurements on dense films and bulk glasses of oxides and oxynitrides, this method's mean error, and its root-mean-square error in a change, were: density 1% low and 5% (45 cases); Young's modulus 18% low and 21% (29 cases); index 1% high and 3% (34 cases); dielectric constant κ 3% low and 37% (76 cases); Tauc gap 13% low and 23% (31 cases, and 1 with no value). Over amorphous materials of all sorts, they were 1% high and 2% for 50 bond lengths, and 1% high and 13% for 53 coordination numbers. No formation energy or thermal conductivity was compared.", "properties": {"density": {"bar": "met", "least_change_taken_as_resolved": "12%"}, "Young's modulus": {"bar": "missed, with an error in a change of 21% (23% among films), against a bar of 11% and 64% for predicting no change", "least_change_taken_as_resolved": "26%"}, "refractive index": {"bar": "missed, with an error in a change of 4.1% among films, against a bar of 3.5% and 19% for predicting no change", "least_change_taken_as_resolved": "7%"}, "dielectric constant κ": {"bar": "missed, with an error in a change of 37% (45% among films), against a bar of 15% and 90% for predicting no change", "least_change_taken_as_resolved": "57%"}, "Tauc gap": {"bar": "missed, with an error in a change of 23%, against a bar of 9% and 39% for predicting no change", "least_change_taken_as_resolved": "26%"}, "mean bond length": {"bar": "missed, with an error in a change of 2.7% among films, against a bar of 2% and 22% for predicting no change", "least_change_taken_as_resolved": "4%"}, "mean coordination number": {"bar": "missed, with an error in a change of 13% (15% among films), against a bar of 10% and 69% for predicting no change", "least_change_taken_as_resolved": "17%"}}}, "atoms_in_the_cell": {"Hf": 7, "O": 66, "Ti": 23, "Y": 4}, "density_g_per_cm3": 5.429, "youngs_modulus_gpa": 131.711, "mean_coordination": 6.118, "mean_bond_length_angstrom": 2.058, "formation_energy_ev_per_atom": -3.464, "bulk_modulus_gpa": 130.751, "shear_modulus_gpa": 49.437, "failures": [], "structure_from_the_learned_potential": {"cubic_cell_side_angstrom": 10.494, "positions_angstrom": {"Hf": [[8.38, 0.121, 4.871], [6.511, 5.162, 4.005], [2.449, 10.221, 6.477], [4.365, 2.819, 8.044], [6.762, 8.101, 3.175], [6.938, 5.572, 8.429], [7.546, 3.354, 6.283]], "O": [[3.602, 8.044, 1.101], [5.477, 0.998, 8.6], [1.142, 8.703, 6.745], [5.399, 0.264, 0.806], [7.802, 9.773, 9.628], [10.475, 5.197, 9.987], [5.266, 1.102, 3.423], [3.537, 4.124, 6.558], [2.681, 6.791, 9.164], [7.117, 9.042, 5.374], [0.607, 2.407, 3.212], [8.895, 1.566, 3.649], [2.447, 7.82, 3.475], [1.423, 6.437, 1.058], [0.279, 6.67, 4.439], [4.871, 8.65, 3.333], [9.625, 7.295, 2.05], [0.339, 0.103, 8.915], [5.173, 8.784, 9.403], [8.237, 4.154, 4.473], [8.535, 7.04, 9.663], [9.415, 3.567, 1.405], [3.155, 4.349, 8.929], [1.128, 1.272, 6.403], [7.535, 9.946, 2.992], [5.76, 6.941, 4.969], [2.761, 6.489, 5.801], [5.955, 6.428, 10.096], [4.134, 5.674, 3.705], [8.044, 6.794, 4.175], [0.244, 8.393, 10.093], [2.573, 10.431, 0.293], [9.916, 9.329, 4.306], [7.448, 4.5, 10.248], [6.426, 6.188, 2.248], [5.995, 3.769, 2.476], [4.947, 6.183, 7.82], [1.866, 5.074, 3.195], [0.637, 1.507, 0.788], [9.345, 0.006, 1.147], [7.201, 5.5, 6.358], [0.977, 5.713, 7.413], [8.814, 4.531, 8.004], [6.203, 3.674, 7.915], [7.444, 1.696, 1.417], [9.047, 0.068, 6.905], [4.106, 1.348, 6.456], [4.064, 8.998, 5.87], [1.935, 3.808, 0.775], [8.931, 2.109, 9.23], [9.407, 2.636, 6.423], [3.388, 9.919, 8.185], [7.068, 7.838, 7.764], [3.519, 1.781, 1.853], [3.257, 2.863, 4.341], [3.959, 5.589, 0.823], [6.806, 1.369, 5.797], [1.082, 9.428, 2.061], [5.192, 3.199, 0.215], [0.646, 3.058, 8.376], [9.42, 7.305, 6.62], [3.23, 1.824, 9.388], [2.399, 0.31, 4.4], [1.009, 3.944, 5.36], [6.89, 8.479, 1.146], [5.742, 3.621, 5.139]], "Ti": [[0.709, 10.137, 0.37], [0.778, 7.033, 6.135], [0.047, 4.088, 7.131], [6.972, 8.19, 9.854], [10.081, 6.898, 0.34], [4.254, 0.135, 9.645], [2.895, 4.643, 4.735], [3.292, 5.732, 7.574], [2.871, 6.384, 2.254], [7.501, 10.376, 1.096], [5.511, 2.042, 1.628], [4.171, 7.26, 10.133], [10.073, 1.376, 7.857], [0.278, 8.226, 3.249], [9.091, 3.746, 9.939], [5.022, 1.959, 4.925], [2.38, 2.073, 0.53], [1.59, 1.978, 4.636], [1.899, 5.14, 10.137], [4.068, 7.598, 4.701], [9.512, 1.799, 1.98], [7.7, 7.266, 5.944], [5.824, 4.846, 0.921]], "Y": [[9.533, 8.84, 8.238], [10.215, 4.547, 3.473], [5.737, 9.782, 7.154], [3.363, 9.979, 2.431]]}}, "structure_relaxed_by_dft": {"cubic_cell_side_angstrom": 10.479, "positions_angstrom": {"Hf": [[8.355, 0.119, 4.855], [6.489, 5.146, 3.994], [2.457, 10.206, 6.466], [4.366, 2.812, 8.057], [6.76, 8.08, 3.158], [6.934, 5.564, 8.403], [7.529, 3.345, 6.263]], "O": [[3.602, 8.029, 1.115], [5.461, 1.017, 8.61], [1.145, 8.694, 6.738], [5.382, 0.262, 0.808], [7.8, 9.757, 9.611], [10.476, 5.194, 9.961], [5.253, 1.094, 3.418], [3.531, 4.114, 6.563], [2.686, 6.794, 9.146], [7.102, 9.026, 5.372], [0.612, 2.406, 3.193], [8.886, 1.567, 3.645], [2.455, 7.811, 3.482], [1.413, 6.434, 1.072], [0.278, 6.652, 4.423], [4.874, 8.637, 3.335], [9.589, 7.3, 2.052], [0.336, 0.107, 8.914], [5.172, 8.778, 9.384], [8.221, 4.132, 4.453], [8.523, 7.015, 9.666], [9.405, 3.576, 1.4], [3.151, 4.347, 8.925], [1.122, 1.261, 6.395], [7.529, 9.929, 2.987], [5.759, 6.92, 4.946], [2.76, 6.474, 5.792], [5.936, 6.417, 10.07], [4.128, 5.658, 3.703], [8.038, 6.769, 4.166], [0.243, 8.381, 10.082], [2.573, 10.41, 0.295], [9.904, 9.316, 4.308], [7.429, 4.504, 10.237], [6.406, 6.174, 2.231], [5.97, 3.757, 2.458], [4.949, 6.172, 7.787], [1.868, 5.06, 3.188], [0.633, 1.506, 0.778], [9.334, 0.008, 1.145], [7.202, 5.485, 6.338], [0.98, 5.705, 7.397], [8.8, 4.534, 8.002], [6.197, 3.668, 7.891], [7.422, 1.69, 1.408], [9.035, 0.06, 6.889], [4.095, 1.34, 6.462], [4.078, 8.994, 5.863], [1.906, 3.799, 0.788], [8.937, 2.116, 9.217], [9.392, 2.636, 6.421], [3.39, 9.896, 8.174], [7.068, 7.811, 7.762], [3.52, 1.794, 1.854], [3.243, 2.855, 4.347], [3.932, 5.576, 0.813], [6.795, 1.359, 5.799], [1.091, 9.425, 2.075], [5.169, 3.201, 0.19], [0.673, 3.05, 8.34], [9.406, 7.287, 6.609], [3.206, 1.816, 9.374], [2.4, 0.305, 4.397], [1.005, 3.936, 5.344], [6.864, 8.474, 1.137], [5.728, 3.608, 5.128]], "Ti": [[0.706, 10.116, 0.377], [0.767, 7.028, 6.123], [0.045, 4.087, 7.118], [6.973, 8.168, 9.836], [10.074, 6.883, 0.346], [4.226, 0.125, 9.643], [2.878, 4.632, 4.746], [3.288, 5.733, 7.56], [2.881, 6.365, 2.269], [7.486, 10.36, 1.086], [5.49, 2.05, 1.621], [4.168, 7.271, 10.117], [10.068, 1.366, 7.834], [0.279, 8.211, 3.24], [9.081, 3.753, 9.921], [5.003, 1.945, 4.923], [2.374, 2.08, 0.532], [1.577, 1.971, 4.627], [1.92, 5.14, 10.143], [4.07, 7.597, 4.699], [9.499, 1.8, 1.973], [7.685, 7.255, 5.927], [5.81, 4.845, 0.896]], "Y": [[9.522, 8.821, 8.226], [10.186, 4.559, 3.455], [5.741, 9.795, 7.16], [3.37, 9.967, 2.434]]}}, "run_times": ["melt and quench on the learned potential PET-MAD-S 1.6 (with VASP's single points, to correct its pressure), 6 runs (97 to 102 atoms): 5,842 to 8,976 s each on 4 vCPUs (AMD EPYC).", "r²SCAN+rVV10 relaxation in VASP, 6 runs (97 to 102 atoms): 380 to 4,246 s each on 16 vCPUs (AMD EPYC).", "r²SCAN response to a field in VASP, 4 runs (97 to 102 atoms): 940 to 2,120 s each on 16 vCPUs (AMD EPYC, Intel Xeon).", "r²SCAN+rVV10 force constants in VASP, 4 runs (97 to 102 atoms): 655 to 910 s each on 16 vCPUs (AMD EPYC, Intel Xeon).", "r²SCAN+rVV10 elastic constants in VASP, 6 runs (97 to 102 atoms): 906 to 2,008 s each on 16 vCPUs (AMD EPYC, Intel Xeon).", "HSE06 levels in VASP, 4 runs (97 to 102 atoms): 213 to 543 s each on 16 vCPUs (AMD EPYC, Intel Xeon).", "r²SCAN optical spectrum in VASP, 4 runs (97 to 102 atoms): 655 to 1,086 s each on 16 vCPUs (AMD EPYC)."]}